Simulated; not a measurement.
{"property": "hyperfine couplings of a paramagnetic defect, as ESR and ENDOR would see them", "host": "rutile SnO₂", "formula": "SnO2", "defect": "Al on a site of Sn next to Zn on a site of Sn", "symbol": "Al_Sn–Zn_Sn", "charge": -2, "spin_S": "1/2", "method": "Every coupling is calculated by DFT, and not measured, in the plane-wave PAW program VASP 6.6.1 (a patched build), with the tensors as in Szász, Hornos, Marsman and Gali (Phys. Rev. B 88, 075202). Each is under its method's name: the screened hybrid HSE06; DD-PBE0, an unscreened hybrid with a share of 1/ε∞ = 0.243 of exact exchange (with ε∞ from r²SCAN in our DFT code); the meta-GGA r²SCAN; or the GGA PBEsol. With less exact exchange a trapped carrier tends to spread further. The cell has 120 sites, on r²SCAN's lattice from our DFT code, with the Γ point alone, a cutoff of 400 eV and the PAW files Al_GW, O, Sn_d_GW and Zn_GW. The starting structure and the spin came from an earlier search over sites, shapes and spins, in r²SCAN and HSE06 in our DFT code. HSE06 relaxed it at that spin, aiming at forces under 0.05 eV/Å. Each method was then made self-consistent at that one structure and spin, from HSE06's orbitals. The contact term includes VASP's perturbative term for the core's polarisation at O, which VASP finds with a GGA's potential in every method. It leaves out the frozen core's polarisation at Al, Sn and Zn. The calculation is scalar-relativistic, with no spin–orbit coupling, and so has no g shift and no orbital term. It has no vibrations either. Nuclear spins, moments and abundances are from EasySpin's table, after Stone (IAEA INDC(NDS)-0658 and 0650). For Zn the quadrupole moment is from Stone's later table (INDC(NDS)-0833).", "lab_check": "For nuclei other than transition-metal guests' own, the method passed its check against 73 measured couplings of 45 centres: HSE06's median error in a coupling's size was 7%, with 65 within 30%. DD-PBE0's was 7%, r²SCAN's 10% and PBEsol's 19%. HSE06's median error in 16 measured quadrupole couplings' sizes was 8%, and 58 of 71 centres had the point group of their source's model. Signs weren't checked, and many of the measured values were read from abstracts or from others' tables. Another 8 measured centres have no finished calculation.", "known_error": "In tests in HSE06 on a few centres, the largest coupling of the atom with the most spin changed by up to 7% in a cell twice as large (5 centres, in SiC, AlN, Si₃N₄ and HfO₂), by up to 3% with a higher cutoff and finer grids (9 centres), and by under 1% when relaxed further (10). In the first two of those tests, weaker couplings changed by up to 11% and 6%. All of those were at the Γ point. For five more centres in smaller cells of InGaZnO₄, In₂O₃ and ZnO, three of them at a mean-value point, the higher cutoff and finer grids changed none by over 4%. In narrower gaps the spin reaches further, and the errors are larger: for Se⁺ in Si, in PBEsol, 512 sites on a mesh changed the nearest Si's coupling by about 20%, and a weaker one by over a factor of two. Each PAW file was tested on a few small radicals or free ions, against all-electron X2C in PySCF in the same functional, with the coupling's operator by our own code. Each isotope below has VASP's error in a for the worst test with s-like spin, and for the worst with pure p or d spin, whose a comes from polarisation alone, where there was such a test. Those errors are percentages of the all-electron HSE06 value, and a positive one lies on the side away from zero. With p or d spin, much of r²SCAN's and PBEsol's difference from HSE06 in a is this error in the core's treatment, so b and the atoms' spins compare the functionals more fairly. The field gradients weren't tested in that way. Quadrupole couplings of B, Zn, Ga, Ge and In may be somewhat off. Searching 61 defects again, with three times the random moves, found a lower state at 7 of their 183 stable charges (4%).", "definitions": "Couplings are for H = S·A·I, with the state's whole spin S, and include the sign of the isotope's magnetic moment. The isotropic part a is the contact term. The axial part b is half of the dipolar principal value of largest size, so an axial tensor has a + 2b along its axis and a − b across it. At g = 2, 28.0 MHz splits a line by 1 mT. Vzz is the electric field gradient's principal value of largest size, and η is |Vxx − Vyy|/|Vzz|. In the methods other than HSE06, b and Vzz are from the principal values whose axes lie nearest to HSE06's. An atom's spin is the net spin, in electrons, of all the space that is nearer to it than to any other atom, so a vacancy's is shared among its neighbours. The parts by angular momentum are those within its PAW sphere, which misses much of a diffuse orbital and can take in some of a neighbour's. Places are in Å from the defect's middle. They and the axes are in the Cartesian frame of the primitive cell below. A small v is a vacancy.", "notes": ["In PBEsol the electrons didn't converge, or VASP stopped with an error, so no values are given there.", "The quadrupole coupling of Al may be somewhat too small, through its PAW file."], "structure_in_HSE06": {"in_words": "One Al lies on a 6-fold site of Sn, with 6 O at 1.88 to 2.01 Å. One Zn lies on a 6-fold site of Sn, with 6 O at 2.04 to 2.35 Å. Those two atoms are 3.96 Å apart.", "atoms_as_element_x_y_z_spin": ["Al 1.28 1.26 0.83 -0.01", "Zn -1.28 -1.26 -0.83 0.00", "O 2.61 2.58 0.83 0.00", "O 2.08 0.29 -0.64 0.01", "O 0.30 2.07 -0.64 0.01", "O 2.09 0.29 2.33 0.02", "O 0.30 2.08 2.33 0.02", "O -0.16 -0.15 0.91 0.92", "O -2.16 -2.16 -2.44 0.00", "O -2.12 -2.11 0.87 0.00", "O -2.68 0.29 -0.76 0.01", "O -0.29 -0.28 -2.40 0.00", "O 0.27 -2.68 -0.75 0.01"]}, "spin_on_all_atoms_by_element": {"HSE06": {"Al": -0.01, "O": 1.02, "Sn": -0.01, "Zn": 0.0}, "DD-PBE0": {"Al": -0.01, "O": 1.02, "Sn": -0.01, "Zn": 0.0}, "r²SCAN": {"Al": -0.01, "O": 1.02, "Sn": -0.01, "Zn": 0.0}}, "isotopes": {"²⁷Al": {"I": "5/2", "γ/2π_MHz/T": 11.103, "Q_barn": 0.1466, "natural_abundance_percent": 100.0, "tests_on_radicals": {"with s-like spin": {"all_electron_a_in_HSE06_MHz": 640, "VASP's_error_percent": {"HSE06": -1, "r²SCAN": -5, "PBEsol": 0}}, "with pure p spin": {"all_electron_a_in_HSE06_MHz": -118, "VASP's_error_percent": {"HSE06": 4, "r²SCAN": 11, "PBEsol": -4}}, "VASP's_error_in_b_in_HSE06_percent": 0}}, "⁶⁷Zn": {"I": "5/2", "γ/2π_MHz/T": 2.669, "Q_barn": 0.122, "natural_abundance_percent": 4.1, "tests_on_radicals": {"with s-like spin": {"all_electron_a_in_HSE06_MHz": 577, "VASP's_error_percent": {"HSE06": -2, "r²SCAN": -1, "PBEsol": 0}}, "VASP's_error_in_b_in_HSE06_percent": 3}}, "¹⁷O": {"I": "5/2", "γ/2π_MHz/T": -5.774, "Q_barn": -0.0256, "natural_abundance_percent": 0.038, "tests_on_radicals": {"with s-like spin": {"all_electron_a_in_HSE06_MHz": -275, "VASP's_error_percent": {"HSE06": 3, "r²SCAN": 15, "PBEsol": 6}}, "with pure p spin": {"all_electron_a_in_HSE06_MHz": -58.8, "VASP's_error_percent": {"HSE06": 5, "r²SCAN": 69, "PBEsol": 19}}, "VASP's_error_in_b_in_HSE06_percent": 2}}, "¹¹⁹Sn": {"I": "1/2", "γ/2π_MHz/T": -15.966, "natural_abundance_percent": 8.59, "tests_on_radicals": {"with s-like spin": {"all_electron_a_in_HSE06_MHz": -4108, "VASP's_error_percent": {"HSE06": -2, "r²SCAN": -3, "PBEsol": 4}}, "with pure p spin": {"all_electron_a_in_HSE06_MHz": -1134, "VASP's_error_percent": {"HSE06": -9, "r²SCAN": -22, "PBEsol": 8}}, "VASP's_error_in_b_in_HSE06_percent": 0}}}, "about_the_shells": "No symmetry was imposed on the runs. The approximate point group has those of the crystal's operations that keep the nearby atoms within 0.07 Å (0.2 Å in a flexible network, if its bonds match), and the main spins and their couplings within 15%, in HSE06 or on a mesh if one was run. Spins and tensors are averaged over it, since the supercell and its k-point often have less symmetry than the defect. Where they split like nuclei by more than that, the group found is too low. A shell is the nuclei of one element that lie about as far from the defect's middle and whose principal values match within about 5% of the largest, by symmetry or by chance. Its values are their mean, and its place, neighbours and axis are those of one of them. Only the defect's own atoms, those with the most spin and the most strongly coupled are given, and none that lies nearly as close to the defect's image in the next cell. The values are for one frozen structure, whose spin can be gathered on fewer atoms than ESR finds. A real centre that hops or tunnels between like distortions shows their average, and one on another of the host's sites may differ.", "approximate_point_group": "Cs", "shells": [{"nucleus": "²⁷Al", "count": 1, "role": "the defect's own", "place_Å": "1.28 1.26 0.83", "from_the_nearest_atom_with_the_most_spin_Å": 2.01, "neighbours": "6 O at 1.88 to 2.01 Å", "spin_on_each_atom": {"HSE06": -0.007, "DD-PBE0": -0.007, "r²SCAN": -0.009}, "spin_in_its_sphere_in_HSE06": {"s": -0.002, "p": -0.004, "d": -0.002}, "isotropic_a_MHz": {"HSE06": -17.0, "DD-PBE0": -16.9, "r²SCAN": -17.5}, "axial_b_MHz": {"HSE06": 1.06, "DD-PBE0": 1.06, "r²SCAN": 0.86}, "principal_values_in_HSE06_MHz": [-18.2, -17.9, -14.9], "axis_of_b_in_HSE06": "0.71 0.71 -0.03", "quadrupole_coupling_eQVzz/h_MHz": {"HSE06": -2.32, "DD-PBE0": -2.31, "r²SCAN": -1.98}, "η_in_HSE06": 0.84}, {"nucleus": "⁶⁷Zn", "count": 1, "role": "the defect's own", "place_Å": "-1.28 -1.26 -0.83", "from_the_nearest_atom_with_the_most_spin_Å": 2.35, "neighbours": "5 O at 2.04 to 2.10 Å", "spin_on_each_atom": {"HSE06": -0.003, "DD-PBE0": -0.003, "r²SCAN": -0.003}, "spin_in_its_sphere_in_HSE06": {"s": -0.001, "p": -0.002, "d": 0.001}, "isotropic_a_MHz": {"HSE06": -4.17, "DD-PBE0": -4.12, "r²SCAN": -4.47}, "axial_b_MHz": {"HSE06": -0.16, "DD-PBE0": -0.16, "r²SCAN": -0.18}, "principal_values_in_HSE06_MHz": [-4.49, -4.08, -3.94], "axis_of_b_in_HSE06": "0.59 0.59 -0.55", "quadrupole_coupling_eQVzz/h_MHz": {"HSE06": 9.96, "DD-PBE0": 9.97, "r²SCAN": 9.28}, "η_in_HSE06": 0.28}, {"nucleus": "¹⁷O", "count": 1, "role": "the one with the most spin in HSE06", "place_Å": "-0.16 -0.15 0.91", "neighbours": "1 Al at 2.01 Å and 1 Sn at 2.15 Å", "spin_on_each_atom": {"HSE06": 0.922, "DD-PBE0": 0.921, "r²SCAN": 0.848}, "spin_in_its_sphere_in_HSE06": {"s": 0.013, "p": 0.726}, "isotropic_a_MHz": {"HSE06": -51.4, "DD-PBE0": -51.3, "r²SCAN": -101}, "core's_part_of_a_in_HSE06_MHz": 115, "axial_b_MHz": {"HSE06": -134, "DD-PBE0": -134, "r²SCAN": -124}, "principal_values_in_HSE06_MHz": [-319, 83.8, 80.6], "axis_of_b_in_HSE06": "0.71 -0.71 0.00", "quadrupole_coupling_eQVzz/h_MHz": {"HSE06": -14.3, "DD-PBE0": -14.3, "r²SCAN": -12.9}, "η_in_HSE06": 0.41}, {"nucleus": "¹¹⁹Sn", "count": 1, "place_Å": "-1.24 -1.23 2.42", "from_the_nearest_atom_with_the_most_spin_Å": 2.15, "neighbours": "6 O at 1.99 to 2.15 Å", "spin_on_each_atom": {"HSE06": -0.006, "DD-PBE0": -0.006, "r²SCAN": -0.007}, "spin_in_its_sphere_in_HSE06": {"s": -0.004, "p": -0.007, "d": -0.002, "f": 0.001}, "isotropic_a_MHz": {"HSE06": 160, "DD-PBE0": 160, "r²SCAN": 167}, "axial_b_MHz": {"HSE06": 8.12, "DD-PBE0": 8.03, "r²SCAN": 7.95}, "principal_values_in_HSE06_MHz": [176, 154, 150], "axis_of_b_in_HSE06": "-0.58 -0.58 0.58"}, {"nucleus": "¹¹⁹Sn", "count": 1, "place_Å": "1.16 1.15 3.95", "from_the_nearest_atom_with_the_most_spin_Å": 3.56, "neighbours": "6 O at 2.06 to 2.10 Å", "spin_on_each_atom": {"HSE06": 0.0, "DD-PBE0": 0.0, "r²SCAN": -0.001}, "isotropic_a_MHz": {"HSE06": 17.7, "DD-PBE0": 17.7, "r²SCAN": 29.7}, "axial_b_MHz": {"HSE06": -0.47, "DD-PBE0": -0.46, "r²SCAN": -0.42}, "principal_values_in_HSE06_MHz": [18.5, 17.9, 16.8], "axis_of_b_in_HSE06": "0.45 0.45 0.77"}, {"nucleus": "¹¹⁹Sn", "count": 1, "place_Å": "-3.54 -3.55 0.83", "from_the_nearest_atom_with_the_most_spin_Å": 4.8, "neighbours": "6 O at 2.02 to 2.09 Å", "spin_on_each_atom": {"HSE06": -0.001, "DD-PBE0": -0.001, "r²SCAN": -0.001}, "isotropic_a_MHz": {"HSE06": 16.2, "DD-PBE0": 16.0, "r²SCAN": 22.7}, "axial_b_MHz": {"HSE06": 0.42, "DD-PBE0": 0.42, "r²SCAN": 0.48}, "principal_values_in_HSE06_MHz": [17.1, 15.8, 15.8], "axis_of_b_in_HSE06": "0.71 0.71 -0.02"}, {"nucleus": "¹¹⁹Sn", "count": 1, "place_Å": "1.13 1.12 -2.29", "from_the_nearest_atom_with_the_most_spin_Å": 3.67, "neighbours": "6 O at 1.99 to 2.12 Å", "spin_on_each_atom": {"HSE06": 0.0, "DD-PBE0": 0.0, "r²SCAN": -0.001}, "isotropic_a_MHz": {"HSE06": 12.1, "DD-PBE0": 11.9, "r²SCAN": 19.7}, "axial_b_MHz": {"HSE06": -0.46, "DD-PBE0": -0.46, "r²SCAN": -0.43}, "principal_values_in_HSE06_MHz": [12.8, 12.3, 11.2], "axis_of_b_in_HSE06": "-0.41 -0.41 0.82"}, {"nucleus": "¹⁷O", "count": 2, "place_Å": "2.09 0.29 2.33", "from_the_nearest_atom_with_the_most_spin_Å": 2.69, "neighbours": "1 Al at 1.96 Å and 2 Sn at 2.05 to 2.06 Å", "spin_on_each_atom": {"HSE06": 0.02, "DD-PBE0": 0.02, "r²SCAN": 0.034}, "spin_in_its_sphere_in_HSE06": {"s": 0.001, "p": 0.018}, "isotropic_a_MHz": {"HSE06": -3.39, "DD-PBE0": -3.34, "r²SCAN": -5.11}, "core's_part_of_a_in_HSE06_MHz": 3.08, "axial_b_MHz": {"HSE06": -3.99, "DD-PBE0": -4.03, "r²SCAN": -6.17}, "principal_values_in_HSE06_MHz": [-11.4, 0.67, 0.53], "axis_of_b_in_HSE06": "0.76 0.46 0.46", "quadrupole_coupling_eQVzz/h_MHz": {"HSE06": 5.81, "DD-PBE0": 5.78, "r²SCAN": 5.3}, "η_in_HSE06": 0.4}], "agreement_between_methods": {"about": "Each is against HSE06. The overlap is 1 − Σ|s − s′|/Σ(|s| + |s′|) over all atoms, and is 1 where their spins are the same. The counts and the mean are over the shells above that have a principal value of 5 MHz or more in HSE06, and the mean is of the changes' sizes, in the principal value whose axis lies nearest to that of HSE06's largest. DD-PBE0 has nearly HSE06's share of exact exchange in this host, so their agreement is little test.", "DD-PBE0": {"overlap_of_the_atoms'_spins": 1.0, "shells_with_the_same_sign_of_a": "7 of 7", "same_strongest_shell": true, "mean_change_in_the_largest_principal_value_percent": 1}, "r²SCAN": {"overlap_of_the_atoms'_spins": 0.92, "shells_with_the_same_sign_of_a": "7 of 7", "same_strongest_shell": true, "mean_change_in_the_largest_principal_value_percent": 33}}, "host_crystal": {"space_group": "P4_2/mnm", "primitive_cell_Å": ["0.0000 0.0000 3.2007", "4.7596 0.0000 0.0000", "0.0000 4.7596 0.0000"], "supercell_matrix": [[-2, 2, -1], [2, -1, -2], [-2, -2, 1]], "nearest_image_Å": 12.4}, "run_times": ["a rough start in PBEsol or PBEsol+U, an HSE06 relaxation, and the couplings in HSE06 and then in the three other methods, in VASP (120 atoms): 8,825 s on 16 vCPUs (AMD EPYC)."]}